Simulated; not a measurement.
{"formula": "Na2Au", "space_group": "I4/mcm", "property": "plasma frequency and Fermi velocity", "method": {"name": "r²SCAN", "program": "The DFT code and BoltzTraP2 26.3.1", "known_error": "In our tests on 28 metals, its plasma frequencies missed the measured ones by 13% in the median and were mostly too high, most of all in the magnets Fe and FeSn, at 1.7 and 2.6 times the measured."}, "notes": ["BoltzTraP2 interpolated the bands from 138 irreducible k-points. The sums over the Fermi surface are at 300 K, without spin–orbit coupling. The plasma frequency is Drude's, unscreened. All electrons are taken to have one mean free path λ, which isn't calculated. Correlations that make electrons heavier are left out."], "values": {"plasma_frequency_eV": 5.77, "rms_fermi_velocity_1e5_m_per_s": 10.5, "resistivity_times_mean_free_path_1e-16_ohm_m2": 16.2, "lowest_plasma_frequency_eV": 4.37, "highest_plasma_frequency_eV": 7.86, "resistivity_times_mean_free_path_along_best_axis_1e-16_ohm_m2": 9.64, "resistivity_times_mean_free_path_along_worst_axis_1e-16_ohm_m2": 24.7}, "structure": {"cell": {"a": 7.291, "c": 5.619}, "sites": [["Na", "8h", 0.1742, 0.6742, 0], ["Au", "4a", 0, 0, 0.25]], "relaxed_in": "r²SCAN", "starting_structure": "a calculated one from the Materials Project"}, "ground_state": {"method": "r²SCAN", "program": "dft", "energy_above_hull_meV_per_atom": 0, "magnetic_order": "none"}, "notes_on_the_results": {"notes": ["The plasma frequency is 4.37 eV in the ab plane and 7.86 along c, with a root mean square of 5.77.", "The resistivity times λ is 24.7 × 10⁻¹⁶ Ω m² in the ab plane and 9.64 along c, with a harmonic mean of 16.2."]}, "run_times": {"this_property": ["r²SCAN single point with band energies, 2 runs (6 atoms, 7×7×7 k-mesh): 9 s (bands at 60 k-points) and 14 s (bands at 138 k-points) on 4 vCPUs (AMD EPYC).", "r²SCAN single point with band energies (6 atoms, 7×7×7 k-mesh, bands at 320 k-points): 9 s on 16 vCPUs (AMD EPYC).", "BoltzTraP2, band interpolation and Boltzmann transport, 2 runs (6 atoms, 4 bands): 9 s (60 irreducible k-points) and 9 s (138 irreducible k-points) on 4 vCPUs (Intel Xeon).", "Together these used 5.1 vCPU-minutes."]}}